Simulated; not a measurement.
{"formula": "BaScGa2", "space_group": "P4/mmm", "property": "optical response and colour of a metal", "method": {"name": "r²SCAN", "program": "dft", "known_error": "In our tests on 21 metals, its reflectance near 633 nm missed the measured one by 4 percentage points in the median, but by 19 to 28 in copper, TiN and AuAl₂, and in an earlier test by 38 in VN."}, "notes": ["The spectrum is that of independent particles, without local fields or spin–orbit coupling. The free electrons' damping isn't calculated, but taken as 0.1 eV. The transitions between bands are smeared by 0.1 eV, and their lifetimes, which would smooth peaks and dips, are left out.", "A reflectance is a flat surface's at normal incidence, and the colour is that of its mirror reflection in daylight. They and ε are means over polarisations. The film is free-standing and has that mean ε, and the sunlight is AM1.5G. The sphere is far smaller than the wavelength, and a value for a range is a mean over photon energy.", "The lowest plasmon is taken as the first energy at which ε₁ rises through zero with an ε₂ under 2, or under 5 if that zero is sharp. The strongest peak of energy loss can lie far higher. Over 8 eV ε₁ often grazes zero, so the plasmon can be many eV wide, and another zero could have counted. Its energy hasn't been tested against measurement."], "structure": {"cell": {"a": 3.651, "c": 7.519}, "sites": [["Ba", "1a", 0, 0, 0], ["Sc", "1b", 0, 0, 0.5], ["Ga", "2h", 0.5, 0.5, 0.3179]], "relaxed_in": "r²SCAN", "starting_structure": "a calculated one from the Alexandria database"}, "values": {"unscreened_plasma_energy_of_free_electrons_eV": 4.51, "least_unscreened_plasma_energy_over_polarisations_eV": 3.1, "polarisation_of_plasmon_and_onset": "across c", "lowest_plasmon_eV": 11.53, "interband_onset_eV": null, "reflectance_percent": {"450 nm": 53, "550 nm": 55, "633 nm": 59, "650 nm": 58}, "permittivity_at_633_nm": {"ε1": -3.0, "ε2": 25}, "interband_ε2": {"0.5 eV": 21, "0.75 eV": 13, "1 eV": 14, "1.25 eV": 16, "1.5 eV": 21, "2 eV": 23, "3 eV": 11, "5 eV": 7.4}, "plasmonic_quality_−ε1/ε2_at_633_nm": 0.12, "colour_CIELAB": {"L*": 80, "a*": 3, "b*": 3, "C*": 4}, "sunlight_absorbed_by_an_opaque_piece_percent": 44, "daylight_through_a_10_nm_film_percent": 25, "width_of_hyperbolic_range_eV": 0.0, "absorption_of_a_small_sphere_in_water_um2_per_um3": {"400 to 700 nm": 18, "700 to 1350 nm": 6.1}, "mean_interband_ε2_from_800_to_2500_nm": 16}, "ground_state": {"method": "r²SCAN", "program": "dft", "energy_above_hull_meV_per_atom": 87, "magnetic_order": "none"}, "notes_on_the_results": {"notes": ["The free electrons' plasma energy is 4.51 eV (5.1 across c and 3.1 along c). The plasmon is given for light polarised across c, where the crystal conducts best. That polarisation's ε₁ first rises through zero at 1.21 eV, but with an ε₂ of 15 that is too damped to count as a plasmon. The lowest zero that is sharp, or has little loss, is the plasmon at 11.53 eV.", "Up to 8 eV, the mean ε₂ of the transitions between bands has a local peak of 26 at 1.8 eV. For light polarised across c, the ε₂ of the transitions between bands is already over 1 at 0.3 eV, the lowest energy that is looked at, so no onset is given. A clear window, in which it stays under 1 just above the plasmon, is looked for only where the plasmon lies under 5 eV.", "At 633 nm, depending on the polarisation, it reflects 58% across c and 61% along c, a contrast of 3 points.", "The absorption of a small sphere of it in water has no strong, clear peak between 0.5 and 5 eV, but rises to 73 μm² per μm³ by 5 eV. The sphere's plasmon needs ε₁ near −3.5 and a small ε₂.", "From 0.65 eV to 1.21 eV, ε₁ is negative for one polarisation and positive for another, and that is the widest of several such stretches. But to count as hyperbolic it has to be larger in size than ε₂ in both, and no such range is 0.05 eV wide. Within that stretch it comes nearest at 0.98 eV, where ε is −8.4 + 15i across c and 9.3 + 18i along c."]}, "run_times": {"this_property": ["r²SCAN single point with independent-particle optics (4 atoms, 576 k-points, 64 bands, k·p interpolation between the k-points): 38 s on 4 vCPUs (Intel Xeon)."]}}